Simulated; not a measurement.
{"formula": "CaLa2HfO6", "space_group": "R3", "property": "band gap under pressure", "method": {"name": "r²SCAN, from cells of slightly less and more volume with the shape and atoms relaxed, at 0 K", "program": "dft", "known_error": "In our tests of r²SCAN on nine mostly stiff crystals without moments, the gap's dE/d ln V was on average 1.0 eV from the measured one and its dE/dP 7 meV per GPa, though a soft crystal's error per GPa can be many times that."}, "notes": ["The slopes leave out spin–orbit coupling, which can change them.", "The remaining notes are on the crystal's structure and ground state.", "The gap in r²SCAN is typically 20 to 30% too narrow, by our tests."], "values": {"gap_slope_with_pressure_meV_per_GPa": 27.1, "gap_slope_with_log_volume_eV": -2.87, "least_direct_gap_slope_with_log_volume_eV": -1.56, "hydrostatic_bulk_modulus_GPa": 106}, "structure": {"cell": {"a": 5.916, "c": 14.684}, "sites": [["Ca", "3a", 0, 0, 0], ["La", "3a", 0, 0, 0.2313], ["La", "3a", 0, 0, 0.73], ["Hf", "3a", 0, 0, 0.5034], ["O", "9b", 0.0325, 0.7429, 0.597], ["O", "9b", 0.0631, 0.3349, 0.1027]], "relaxed_in": "r²SCAN", "starting_structure": "a calculated one from the Alexandria database"}, "ground_state": {"method": "r²SCAN", "program": "dft", "energy_above_hull_meV_per_atom": 27, "band_gap_eV": 5.09, "band_gap_with_spin_orbit_eV": 5.08, "magnetic_order": "none"}, "notes_on_the_results": {"notes": ["With 2% less and more volume (steps of 0.02 in ln V), and the shape and atoms relaxed, the pressure changes by +2.21 and −2.04 GPa, which is a bulk modulus of 106 GPa. Each 1% of volume changes a by 0.17% and c by 0.65%.", "The r²SCAN gap changes by +57 meV when squeezed and by −58 meV when stretched, so dE/d ln V is −2.87 eV and dE/dP is 27.1 meV per GPa.", "The least direct gap changes by +30 meV when squeezed and by −32 meV when stretched, so its dE/d ln V is −1.56 eV and its dE/dP is 14.7 meV per GPa.", "The remaining notes are on the crystal's structure and ground state.", "The crystal lies 27 meV per atom above another structure of this formula, one from OQMD in space group P2_1/c."]}, "run_times": {"this_property": ["r²SCAN relaxation in a fixed cell, 5 runs (10 atoms, 320 k-points): from 9 s (1 step) to 19 s (6 steps) on 16 vCPUs (AMD EPYC), summing to 70 s.", "r²SCAN single point with band energies, 3 runs (10 atoms, 4×4×4 k-mesh): from 13 s (bands at 46 k-points) to 16 s (bands at 45 k-points) on 4 vCPUs (AMD EPYC), summing to 44 s.", "Together these used 22 vCPU-minutes."]}}